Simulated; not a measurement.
{"property": "adsorption energy", "adsorbate": "Mo(NtBu)2(NMe2)2", "adsorbate_name": "bis(tert-butylimido)bis(dimethylamido)molybdenum", "adsorbate_formula": "C12H30MoN4", "surface": "bare W(110)", "series": ["Adsorption of compounds of Mo on bare W(110), changing the ligands", "Adsorption of Mo(NtBu)2(NMe2)2 on the close-packed faces of bare metals, changing the metal", "Adsorption of Mo(NtBu)2(NMe2)2 on the metals, nitrides and oxides that meet in selective deposition, changing the surface"], "definition": "The energy of the slab with one adsorbate, less those of the relaxed clean slab and the free adsorbate, so that a negative one means binding. It has no zero-point, thermal or spin–orbit term.", "method": "Plane-wave PAW DFT, with a dipole correction and Gaussian smearing of 0.2 eV, extrapolated to none. r²SCAN+rVV10 relaxed the slabs at a cutoff of 570 eV with a shifted 2×2 mesh, and their energies are single points with a shifted 3×3 mesh. rev-vdW-DF2 and vdW-DF2 each relaxed the lowest structure and its references again, with no search of its own (so a looser form may be lower in it) and with the slab scaled to its own lattice, at 510 eV (570 for vdW-DF2). The free adsorbate is in a box, at Γ with 0.01 eV of smearing, relaxed from a conformer that the learned potential OrbMol chose. The DFT code's cutoffs are the middle of a smooth edge, and its single points have its search for lower electronic states. The slab's runs have no spin, and that with the adsorbate was tested for a magnetic state.", "slab": "The slab was cut from the bulk crystal, with 4 atomic layers. The lowest 2 are held at the bulk's places. Its pattern was then repeated in a wider cell. Its cell has 84 W, and one adsorbate on one side, which is 0.67 per nm².", "search": "The learned potential PET-MAD with D3 and another learned potential proposed poses from 240 starts and 48 further moves. DFT took a few steps in 10 trials, and went on to relax 4. The search was for the whole molecule, and didn't look for its reactions, whose products may lie much lower. Starts were put in contact, so a barrier may lie between the gas and a structure here.", "known_errors": "Against 16 measured energies of NH₃ and small organic molecules on Cu, Ag, Au and Pt, r²SCAN+rVV10 failed our check. It missed them by 0.22 eV on average (31% of their mean), always binding too strongly, and changes between like cases by 0.22 eV (42%). The other methods' errors in the energies were 11% in rev-vdW-DF2, 34% in vdW-DF2 and 55% in RPBE (4 cases). None of those adsorbates had Mo. Against the RPA on its own structures, on Cu, Ru, Mo and TiN, r²SCAN+rVV10 bound molecules more strongly by 0.42 eV on average (44%, in 38 cases), and atoms and radicals by 0.45 eV (12%, in 17). rev-vdW-DF2 did so by 21% and 13%. In 70 random cases, two searches that were at least as thorough as this one differed by over 0.05 eV in five (by up to 1.2 eV, or about 50%), and in a sixth only one of them found a minimum with the molecule whole. So a lower structure is missed in a few per cent or more. In 25 cases, 1.3 to 2 times the area moved the energy by 0.02 eV on average (1%), and 0.19 at most. On ten metallic faces two more held layers moved CO's and O's energies by 0.06 eV on average (2%), and by 0.13 at most.", "doubts": ["Some of these results are doubtful; see the notes after them."], "adsorption_energy_eV": {"r²SCAN+rVV10": -5.11, "rev-vdW-DF2": null, "vdW-DF2": null}, "why_null": {"rev-vdW-DF2": "It didn't keep this form in that functional. It is split into C10H24MoN3 (bonded to the surface's W) and C2H6N (bonded to the surface's W). Within the adsorbate 1 Mo–N bond opened.", "vdW-DF2": "It didn't keep this form in that functional. It is split into C10H24MoN3 (bonded to the surface's W) and C2H6N (bonded to the surface's W). Within the adsorbate 1 Mo–N bond opened."}, "lower_product_from_another_start": {"about": "So in r²SCAN+rVV10 the whole adsorbate is at best metastable. The barrier to this wasn't calculated and may be high, and other products may lie lower.", "binding": "It is split into C10H24MoN3 (bonded to the surface's W) and C2H6N (bonded to the surface's W). Within the adsorbate 1 Mo–N bond opened.", "energy_from_the_same_zero_eV": {"r²SCAN+rVV10": -5.53, "rev-vdW-DF2": -4.88, "vdW-DF2": -3.12}}, "in_r²SCAN+rVV10": {"geometry": {"about": "A bond here is a distance within 0.4 Å of the sum of two covalent radii, or 0.3 Å with H.", "binding": "Its Mo is bonded to 2 W of the surface; 2 of its N are each bonded to 1 W of the surface; 1 of its N is bonded to 2 W of the surface; 1 of its H is bonded to 1 W of the surface.", "bonds_to_the_surface": {"adsorbate Mo (which had bonds to 4 N) to surface W": {"ang": [2.54, 2.82], "bond_index_ICOBI": [0.89, 0.45]}, "adsorbate N (which had bonds to 1 C and 1 Mo) to surface W": {"ang": [1.97, 2.04, 2.54], "bond_index_ICOBI": [0.86, 0.78, 0.22]}, "adsorbate N (which had bonds to 2 C and 1 Mo) to surface W": {"ang": [2.19], "bond_index_ICOBI": [0.49]}, "adsorbate H (which had bonds to 1 C) to surface W": {"ang": [2.07], "bond_index_ICOBI": [0.07]}}, "height_of_its_lowest_N_over_the_outermost_W_ang": 1.89, "its_most_changed_bonds_free_and_adsorbed_ang": {"Mo–N": [[1.756, 2.17], [1.969, 2.291], [1.756, 1.992], [1.969, 2.021]], "C–N": [[1.438, 1.505], [1.438, 1.479], [1.447, 1.462], [1.447, 1.455]], "C–H": [[1.091, 1.124], [1.091, 1.112], [1.099, 1.12], [1.099, 1.117]]}, "largest_move_in_the_slab_but_for_H_ang": {"W": 0.22}, "shortest_distance_to_its_periodic_images_ang": 4.55}, "parts_of_the_energy_eV": {"straining_the_slab": 0.67, "straining_the_adsorbate": 7.09, "between_its_periodic_images_without_the_slab": -0.01, "joining_the_two_in_those_shapes": -12.86}, "rVV10's_term_within_the_whole_eV": -1.83, "bader_charges_e": {"net_on_the_adsorbate's_atoms": -1.63, "at_its_closest_bonds_before_and_after": {"adsorbate Mo (which had bonds to 4 N)": [2.28, 1.32], "adsorbate N (which had bonds to 2 C and 1 Mo)": [-1.19, -1.18], "adsorbate H (which had bonds to 1 C)": [-0.01, -0.08], "adsorbate N (which had bonds to 1 C and 1 Mo)": [-1.16, -1.23]}}, "dipole_of_the_free_adsorbate_debye": 0.07, "work_function_clean_and_covered_eV": [4.99, 3.28], "d_band_centre_of_the_clean_site_from_the_fermi_level_eV": {"W": 0.01}, "other_relaxed_structures": [{"binding": "Its Mo is bonded to 1 W of the surface; 3 of its N are each bonded to 1 W of the surface.", "closest_bonds": ["adsorbate Mo (which had bonds to 4 N) to surface W, 2.60 Å", "adsorbate N (which had bonds to 1 C and 1 Mo) to surface W, 1.96 Å"], "energy_from_the_same_zero_eV": -4.87}, {"binding": "3 of its N are each bonded to 1 W of the surface; 1 of its H is bonded to 1 W of the surface.", "closest_bonds": ["adsorbate N (which had bonds to 1 C and 1 Mo) to surface W, 2.09 Å", "adsorbate N (which had bonds to 2 C and 1 Mo) to surface W, 2.19 Å"], "energy_from_the_same_zero_eV": -4.51}], "structure": {"about": "In Å, from the slab's nearest atom, with z along the outward normal.", "cell_ang": [[12.938, 0.0, 0.0], [-5.986, 11.47, 0.0], [0.0, 0.0, 31.0]], "adsorbate": ["Mo 1.48 -1.36 2.05", "C 0.05 2.19 3.06", "C -0.58 0.79 3.06", "C -2.09 0.96 2.91", "C -0.33 0.12 4.41", "N 0.03 0.00 1.97", "H -0.32 2.78 2.20", "H 1.13 2.15 2.99", "H -0.24 2.75 3.95", "H -2.62 0.02 2.76", "H -2.50 1.45 3.79", "H -2.33 1.64 2.07", "H 0.74 0.00 4.60", "H -0.82 -0.86 4.45", "H -0.74 0.73 5.22", "C 3.32 0.52 4.14", "C 4.03 0.48 2.79", "C 4.62 1.88 2.59", "C 5.19 -0.50 2.87", "N 3.07 0.08 1.71", "H 2.53 1.27 4.14", "H 2.89 -0.45 4.38", "H 4.03 0.78 4.93", "H 5.44 1.88 1.83", "H 3.86 2.63 2.38", "H 5.17 2.19 3.48", "H 4.86 -1.53 2.97", "H 5.86 -0.25 3.70", "H 5.86 -0.43 1.97", "C 3.61 -3.47 3.27", "N 2.49 -2.56 3.33", "C 1.88 -2.67 4.64", "H 3.28 -4.52 3.39", "H 4.13 -3.40 2.32", "H 4.33 -3.28 4.09", "H 1.74 -3.72 4.92", "H 0.90 -2.19 4.67", "H 2.50 -2.21 5.42", "C -1.42 -2.85 2.59", "N -0.07 -3.05 2.08", "C 0.35 -4.37 2.55", "H -1.46 -2.96 3.69", "H -2.13 -3.61 2.20", "H -1.79 -1.86 2.33", "H 0.15 -4.51 3.62", "H 1.40 -4.54 2.37", "H -0.26 -5.17 2.05"], "nearest_atoms_of_the_slab": ["W 0.00 0.00 0.00", "W 2.61 1.05 -0.02", "W 5.13 2.20 -0.19", "W 0.26 -2.78 -0.07", "W 5.36 -0.61 -0.21", "W -2.63 1.64 -0.22", "W 0.46 -5.51 -0.18", "W -2.28 -3.86 -0.21", "W -0.10 2.72 -0.21", "W 2.79 -1.68 -0.11", "W -2.46 -1.12 -0.26", "W 5.50 -3.33 -0.23", "W 3.01 -4.41 -0.24", "W 7.81 0.53 -0.23", "W 2.39 3.78 -0.21", "W -2.06 -6.56 -0.21", "W 7.62 3.26 -0.20", "W 8.00 -2.23 -0.22", "W -2.82 4.34 -0.21", "W -0.29 5.43 -0.20", "W -4.75 -4.95 -0.19"]}}, "orbital_levels_from_the_vacuum_eV": {"about": "An empty level within 1.2 eV of the vacuum is left out.", "r²SCAN+rVV10": {"free_adsorbate": {"highest_filled": -4.57}}}, "notes_on_the_results": {"doubts": ["It counts as whole, but has 1 Mo–N bond stretched by over 18%, and so has gone part of the way to a reaction."]}, "runs_below": "They are those on the slab with its adsorbate, and any that ran out of memory. The references' had like inputs, and are left out with their warnings. The first steps were stopped after six on purpose, which the DFT code can call a failure.", "run_times": ["relaxations with a learned potential, and not DFT (131 atoms): 52 s on one shared H100.", "search for poses with the learned potential PET-MAD-S 1.6.0 and D3 (131 atoms): 1,859 s on 16 vCPUs (AMD EPYC).", "r²SCAN+rVV10 first steps from several poses in the DFT code, 3 runs (131 atoms): 1,446 to 2,643 s each on 8 vCPUs (AMD EPYC).", "r²SCAN+rVV10 relaxation, 4 runs (131 atoms): 1,189 to 2,456 s each on 8 vCPUs (AMD EPYC).", "r²SCAN+rVV10 single point (131 atoms): 1,287 s on 32 vCPUs (AMD EPYC).", "r²SCAN+rVV10 single point, 3 runs (131 atoms): 495 to 658 s each on 16 vCPUs (AMD EPYC).", "rev-vdW-DF2 relaxation, 2 runs (131 atoms): 1,060 to 2,908 s each on 8 vCPUs (AMD EPYC).", "rev-vdW-DF2 single point, 2 runs (131 atoms): 188 to 232 s each on 16 vCPUs (AMD EPYC).", "run in the DFT code that needed more memory, 3 runs: 26 to 169 s each on 8 vCPUs (AMD EPYC).", "vdW-DF2 relaxation, 2 runs (131 atoms): 624 to 828 s each on 16 vCPUs (AMD EPYC).", "vdW-DF2 single point, 2 runs (131 atoms): 248 to 285 s each on 16 vCPUs (AMD EPYC)."]}